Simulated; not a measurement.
{"formula": "NiSiAsO", "space_group": "P4/nmm", "property": "Bader charges", "method": {"name": "r²SCAN, with Bader's analysis of the density", "program": "our DFT code", "known_error": "In our tests on over 100 crystals, our DFT code's and VASP's mean charges of an element differed by 0.01 e in the median, and by about 0.3 e at most, in perchlorates, where our DFT code's match a calculation with all the electrons."}, "notes": ["A Bader charge is not an oxidation state: in a salt it's usually smaller, and in an alloy it also counts how the atoms share the space.", "Our own script averages the atoms' charges, and gives any maximum of the density on a bond between two like atoms of a non-metal or metalloid to those atoms.", "Electrons between the atoms, as in an electride, count as an atom's unless the density has a maximum there."], "values": {"mean_charges_e": {"Ni": 0.04, "Si": 1.77, "As": -0.13, "O": -1.69}, "mean_basin_volumes_Å3": {"Ni": 11.4, "Si": 11.5, "As": 20.1, "O": 11.8}}, "structure": {"origin_choice": 2, "cell": {"a": 3.392, "c": 9.514}, "sites": [["Ni", "2a", 0.75, 0.25, 0], ["Si", "2c", 0.25, 0.25, 0.3964], ["As", "2c", 0.25, 0.25, 0.8298], ["O", "2b", 0.75, 0.25, 0.5]], "relaxed_in": "r²SCAN", "starting_structure": "a calculated one from the Open Quantum Materials Database"}, "ground_state": {"method": "r²SCAN", "program": "our DFT code", "energy_above_hull_meV_per_atom": 782, "magnetic_order": "none"}, "run_times": {"this_property": ["Our DFT code, r²SCAN single point with Bader charges (8 atoms, 864 k-points): 29 s on 4 vCPUs (Intel Xeon)."]}}